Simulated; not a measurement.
{"formula": "La2CuInSe5", "space_group": "Cmc2_1", "property": "elastic stiffness", "method": {"name": "r²SCAN, from the stresses under strains of about 1% with the atoms relaxed, at 0 K", "program": "dft", "known_error": "In our tests of r²SCAN on semiconductors and insulators without moments, the bulk modulus was typically 6% from the measured one (167 crystals), and the shear modulus 4%, mostly too high (57). The strained cells have tetrahedra with Blöchl's correction."}, "notes": ["The constants are the independent ones, in Voigt's notation, with x along a and y in the plane of a and b.", "The first three moduli are a polycrystal's, as Hill's means of Reuss's and Voigt's bounds, and they give the sound speeds and the Debye temperature. The hydrostatic bulk modulus is a single crystal's, in the limit of zero pressure. The minimum conductivity is Cahill's estimate of what vibrations alone would carry in the same solid fully disordered, at high temperature, and isn't the crystal's.", "An elastically stable crystal can still have unstable vibrations.", "The remaining notes are on the crystal's structure and ground state.", "r²SCAN puts Cu's and Ag's filled d levels too high, so such a compound's gap is typically 0.6 to 1.1 eV too narrow, and can close."], "structure": {"cell": {"a": 4.123, "b": 17.477, "c": 12.212}, "sites": [["La", "4a", 0, 0.112, 0], ["La", "4a", 0, 0.1212, 0.3847], ["Cu", "4a", 0, 0.4971, 0.7048], ["In", "4a", 0, 0.1907, 0.6851], ["Se", "4a", 0, 0.042, 0.6297], ["Se", "4a", 0, 0.2899, 0.0284], ["Se", "4a", 0, 0.2999, 0.3395], ["Se", "4a", 0, 0.3524, 0.6873], ["Se", "4a", 0, 0.4968, 0.4008]], "relaxed_in": "r²SCAN", "starting_structure": "a calculated one from the Alexandria database"}, "values": {"bulk_modulus_GPa": 70.4, "shear_modulus_GPa": 30.1, "young_modulus_GPa": 79.1, "poisson_ratio": 0.31, "elastically_stable": true, "elastic_constants_GPa": {"C11": 122, "C12": 52.4, "C13": 44.7, "C22": 126, "C23": 47.4, "C33": 101, "C44": 23.6, "C55": 29.4, "C66": 31.0}, "density_g_per_cm3": 6.42, "hydrostatic_bulk_modulus_GPa": 69.9, "bulk_modulus_bounds_GPa": [69.9, 70.9], "shear_modulus_bounds_GPa": [29.8, 30.4], "universal_anisotropy_index": 0.12, "bulk_over_shear_modulus": 2.34, "young_moduli_along_x_y_z_GPa": [92.4, 94.4, 77.1], "linear_compressibilities_along_x_y_z_per_TPa": [4.3, 3.81, 6.2], "longitudinal_sound_speed_km_per_s": 4.15, "transverse_sound_speed_km_per_s": 2.17, "mean_sound_speed_km_per_s": 2.42, "debye_temperature_K": 249, "minimum_lattice_thermal_conductivity_W_per_m_K": 0.56}, "ground_state": {"method": "r²SCAN", "program": "dft", "energy_above_hull_meV_per_atom": 43, "magnetic_order": "none"}, "notes_on_the_results": {"notes": ["The remaining notes are on the crystal's structure and ground state.", "Another structure of this formula, a measured one (COD 2215469) in space group Pnma, lies 43 meV per atom below the crystal."]}, "run_times": {"this_property": ["r²SCAN relaxation in a fixed cell for the elastic constants, 7 runs (18 atoms, 980 k-points): from 82 s (4 steps) to 3.7 min (7 steps) on 16 vCPUs (AMD EPYC), summing to 19 min.", "r²SCAN single point for the elastic constants (18 atoms, 980 k-points): 46 s on 16 vCPUs (AMD EPYC).", "Together these used 5.2 vCPU-hours."]}}